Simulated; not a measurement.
{"formula": "LaRuSbO6", "space_group": "P312", "property": "refractive index and optical absorption", "method": {"name": "r²SCAN by independent particles, moved to HSE06's gap, without excitons, local fields, phonons or spin–orbit coupling", "program": "dft", "known_error": "We have no test on magnets, and in our tests on 54 other crystals with direct gaps over 1.2 eV, it missed the refractive index measured below the gap by 3% on average."}, "notes": ["Spin–orbit coupling, which is left out, may change the gap and this spectrum.", "The onsets share the error of HSE06's gap. In our one test on a magnet of a 4d or 5d metal HSE06's gap was about 2 eV wider than the measured one, and in 44 magnetic insulators of 3d metals it missed by 0.7 eV on average.", "The remaining notes are on the crystal's structure and ground state.", "The magnetic orders were compared without spin–orbit coupling, which is strong on Ru, and can change which is lowest.", "r²SCAN can choose the wrong magnetic order, or give one to a crystal that really has none."], "caution": "Some of these results are doubtful; see the notes after them.", "structure": {"cell": {"a": 5.273, "c": 5.182}, "sites": [["La", "1a", 0, 0, 0], ["Ru", "1d", "1/3", "2/3", 0.5], ["Sb", "1f", "2/3", "1/3", 0.5], ["O", "6l", -0.0008, 0.3709, 0.2879]], "relaxed_in": "r²SCAN", "starting_structure": "a calculated one, made by putting other elements into a structure from the Materials Project or the Crystallography Open Database and relaxing it with the learned potential PET-OMat"}, "values": {"refractive_index_at_long_wavelengths": 2.23, "electronic_permittivity": 4.95, "refractive_index_at_589_nm": 2.25, "refractive_index_at_589_nm_by_polarisation": {"across c": 2.37, "along c": 2.08}, "birefringence_at_long_wavelengths": 0.299, "birefringence_at_589_nm": 0.285, "abbe_number": null, "onset_of_direct_absorption_at_1_per_μm_eV": 1.81, "onset_above_band_gap_eV": 0.0, "onset_of_direct_absorption_at_10_per_μm_eV": 1.82, "direct_absorption_at_589_nm_per_μm": 13, "efficiency_of_an_ideal_solar_cell_0.5_μm_thick_by_direct_absorption_percent": 24.8}, "ground_state": {"method": "r²SCAN", "program": "dft", "energy_above_hull_meV_per_atom": 37, "magnetic_order": "antiferromagnetic"}, "notes_on_the_results": {"notes": ["Every transition is moved up by 1.53 eV, which makes the least direct gap 1.81 eV, as in HSE06. That is also its band gap.", "The transition across r²SCAN's least direct gap is weak: its Kane energy 2|p|²/m is 0.04 eV, as a mean over polarisations (0.06 across c and 0.00 along c). No transition at that point up to 3.0 eV higher has a mean Kane energy of 1 eV. But absorption is strong just above that gap, so the transition across the least direct gap doesn't describe the edge.", "Some polarisation reaches 1 per μm at 1.81 eV, and at 2.61 eV all of them do, a spread of 0.80 eV. By axis, it is first reached at 1.81 eV across c and 2.61 eV along c.", "Up to 9 eV, the mean ε₂, smoothed, has peaks of 3.9 at 1.9 eV, 0.49 at 3.5 eV, 2.9 at 5.3 eV and 6.7 at 7.8 eV.", "Light of 589 nm lies above the direct gap, so the index there is the real part of a complex one, which we haven't tested and which can change fast with the wavelength. The mean index doesn't rise from 656 nm to 486, where it is 2.58 and 1.76, so it has no Abbe number.", "Sunlight (AM1.5G) offers 19.5 mA/cm² above the band gap of 1.81 eV, of which a film 500 nm thick on a mirror, with no reflection at its front, absorbs 17.9. With only the radiative loss of a perfect absorber with that gap, a film's efficiency would be 24.8%. That is as uncertain as the absorption near the edge.", "The shift exceeds the gap that it corrects, so the strength of the absorption near the edge is uncertain. Where that absorption is strong, the index is uncertain too, even at long wavelengths. In a magnet one shift for all transitions is crude, and those within an ion's own shell, which colour many such crystals, are missing. If p, d or f levels of Sb form a band edge, spin–orbit coupling mixes them, which can brighten a weak or forbidden transition, though not one that parity forbids, and can shrink the spread between polarisations. r²SCAN misplaces the f levels of La, so the transitions from or to them are unreliable.", "HSE06 can hold up moments and open a false gap in a compound of a 4d or 5d metal that is really a metal, as many ruthenates and molybdates are.", "The remaining notes are on the crystal's structure and ground state.", "Without a U, the gap in r²SCAN of a compound with moments on an open d shell can be several times too narrow."]}, "run_times": {"this_property": ["HSE06 single point with band energies (18 atoms, 32 k-points, bands at 3 k-points, spin-polarised): 75 s on 16 vCPUs (Intel Xeon).", "r²SCAN single point with independent-particle optics, 2 runs (18 atoms, 196 k-points, spin-polarised): 30 s (1 k-point for the optics, 56 empty bands) and 9.8 min (88 empty bands) on 16 vCPUs (AMD EPYC).", "Together these used 3.1 vCPU-hours."]}}